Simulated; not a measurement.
{"formula": "C16H8F6", "space_group": "C2/c", "property": "effective masses", "method": {"name": "r²SCAN+rVV10 without spin–orbit coupling or phonons, as the bare bands' conductivity masses, averaged over each edge's carriers at 300 K", "program": "The DFT code and BoltzTraP2 26.3.1"}, "notes": ["A carrier's mass is the harmonic mean over directions.", "The distance to the next band is the least at one k-point, among the states within 0.1 eV of the edge.", "A density-of-states mass gives the effective density of states at 300 K, and can lie under the conductivity mass where a band isn't parabolic.", "Values are capped at 50 mₑ. A heavier mass is only rough, and the interpolation's noise can make it far too light.", "The remaining notes are on the crystal's structure and ground state.", "In a crystal of molecules, the gap in r²SCAN+rVV10 was typically 35 to 45% narrower than by G₀W₀ in our tests."], "structure": {"cell": {"a": 11.451, "b": 13.26, "c": 8.108, "beta": 97.29}, "sites": [["C", "4e", 0, 0.1101, 0.25], ["C", "4e", 0, 0.3195, 0.25], ["C", "8f", 0.0639, 0.1625, 0.1436], ["C", "8f", 0.0646, 0.267, 0.1448], ["C", "8f", 0.1508, 0.3736, 0.6737], ["C", "8f", 0.1577, 0.2701, 0.6712], ["C", "8f", 0.2066, 0.4319, 0.5611], ["C", "8f", 0.2213, 0.2204, 0.5567], ["C", "8f", 0.2307, 0.1142, 0.5516], ["H", "8f", 0.1033, 0.411, 0.7635], ["H", "8f", 0.1157, 0.225, 0.7585], ["H", "8f", 0.1873, 0.0696, 0.6381], ["H", "8f", 0.1999, 0.4867, 0.064], ["F", "4e", 0, 0.0097, 0.25], ["F", "4e", 0, 0.4199, 0.25], ["F", "8f", 0.1241, 0.1125, 0.0395], ["F", "8f", 0.1285, 0.3169, 0.0455]], "relaxed_in": "r²SCAN+rVV10", "starting_structure": "a measured one from the Crystallography Open Database"}, "values": {"electron_mass_mₑ": 3.8, "electron_masses_by_direction_mₑ": {"along b": 2.6, "at 10° from a": 4.0, "at 10° from the normal to the ab plane": 6.0}, "electron_density_of_states_mass_mₑ": 3.1, "effective_density_of_conduction_states_at_300_K_per_cm3": 1.4e+20, "conduction_bottom_at": "Γ", "distance_to_the_next_conduction_band_eV": 0.06, "hole_mass_mₑ": 14, "hole_masses_by_direction_mₑ": {"at 13° from the normal to the bc plane": 7.0, "at 13° from c": 15, "along b": "over 50"}, "hole_density_of_states_mass_mₑ": 11, "effective_density_of_valence_states_at_300_K_per_cm3": 8.6e+20, "valence_top_at": "Γ", "distance_to_the_next_valence_band_eV": 0.0}, "ground_state": {"method": "r²SCAN+rVV10", "program": "dft", "energy_above_hull_meV_per_atom": 319, "magnetic_order": "none"}, "notes_on_the_results": {"notes": ["Holes, whose edge lies at Γ: 7.00 mₑ at 13° from the normal to the bc plane, 14.6 at 13° from c and 480 along b, with a harmonic mean of 14.1. Their density-of-states mass, with all bands and valleys, is 10.6 mₑ. At the edge's own wavevector, the next band lies 0.14 eV lower. Among the states within 0.1 eV of the edge, that vertical distance falls to zero.", "The remaining notes are on the crystal's structure and ground state.", "Its volume ends 8% smaller than in the measured structure from which it began. The calculation leaves out thermal and zero-point expansion."], "on_the_method": {"known_error": "We have no test on crystals of molecules or on bands as narrow as its electrons' and holes', whose masses depend strongly on the functional, and whose real carriers often hop as small polarons."}}, "run_times": {"this_property": ["r²SCAN+rVV10 single point with band energies, 5 runs (60 atoms, 16 k-points): from 9 s (bands at 10 k-points) to 1.7 min (bands at 320 k-points) on 16 vCPUs (Intel Xeon), summing to 4.3 min.", "BoltzTraP2, band interpolation and Boltzmann transport (60 atoms, 5 bands, 207 irreducible k-points): 3 s on 4 vCPUs (Intel Xeon).", "Together these used 69 vCPU-minutes."]}}